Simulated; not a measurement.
{"formula": "SrZrP2", "space_group": "R3m", "property": "optical response and colour of a metal", "method": {"name": "r²SCAN", "program": "dft", "known_error": "In our tests on 21 metals, its reflectance near 633 nm missed the measured one by 4 percentage points in the median, but by 19 to 28 in copper, TiN and AuAl₂, and in an earlier test by 38 in VN."}, "notes": ["The spectrum is that of independent particles, without local fields or spin–orbit coupling. The free electrons' damping isn't calculated, but taken as 0.1 eV. The transitions between bands are smeared by 0.1 eV, and their lifetimes, which would smooth peaks and dips, are left out.", "A reflectance is a flat surface's at normal incidence, and the colour is that of its mirror reflection in daylight. They and ε are means over polarisations. The film is free-standing and has that mean ε, and the sunlight is AM1.5G. The sphere is far smaller than the wavelength, and a value for a range is a mean over photon energy. The dip is the lowest clear local minimum from 390 to 750 nm, and its place is only rough.", "The lowest plasmon is taken as the first energy at which ε₁ rises through zero with an ε₂ under 2, or under 5 if that zero is sharp. The strongest peak of energy loss can lie far higher. Over 8 eV ε₁ often grazes zero, so the plasmon can be many eV wide, and another zero could have counted. Its energy hasn't been tested against measurement."], "values": {"unscreened_plasma_energy_of_free_electrons_eV": 1.5, "least_unscreened_plasma_energy_over_polarisations_eV": 1.0, "polarisation_of_plasmon_and_onset": "across c", "lowest_plasmon_eV": 15.58, "interband_onset_eV": null, "reflectance_percent": {"450 nm": 27, "550 nm": 30, "633 nm": 44, "650 nm": 46}, "permittivity_at_633_nm": {"ε1": 0.08, "ε2": 9.8}, "dip_in_reflectance": {"wavelength_nm": 500, "reflectance_percent": 25}, "interband_ε2": {"0.5 eV": 0.55, "0.75 eV": 5.9, "1 eV": 12, "1.25 eV": 21, "1.5 eV": 19, "2 eV": 8.9, "3 eV": 6.3, "5 eV": 8.5}, "colour_CIELAB": {"L*": 63, "a*": 12, "b*": 7, "C*": 14}, "sunlight_absorbed_by_an_opaque_piece_percent": 60, "daylight_through_a_10_nm_film_percent": 53, "width_of_hyperbolic_range_eV": 0.03, "absorption_of_a_small_sphere_in_water_um2_per_um3": {"400 to 700 nm": 15, "700 to 1350 nm": 4.8}, "mean_interband_ε2_from_800_to_2500_nm": 13}, "structure": {"cell": {"a": 3.908, "c": 21.248}, "sites": [["Sr", "3a", 0, 0, 0], ["Zr", "3a", 0, 0, 0.1711], ["P", "3a", 0, 0, 0.5727], ["P", "3a", 0, 0, 0.767]], "relaxed_in": "r²SCAN", "starting_structure": "a calculated one from the Alexandria database"}, "ground_state": {"method": "r²SCAN", "program": "dft", "energy_above_hull_meV_per_atom": 85, "magnetic_order": "none"}, "notes_on_the_results": {"notes": ["The free electrons' plasma energy is 1.50 eV (1.7 across c and 1.0 along c). The plasmon is given for light polarised across c, where the crystal conducts best. That polarisation's ε₁ first rises through zero at 0.39 eV, but with an ε₂ of 4.7 that is too damped to count as a plasmon. With such a loss a zero counts only if its width is under a fifth of its energy, and this one's width is 0.08 eV, which depends on the assumed damping. The lowest zero that is sharp, or has little loss, is the plasmon at 15.58 eV.", "Up to 8 eV, the mean ε₂ of the transitions between bands has local peaks of 21 at 1.4 eV and 11 at 4.0 eV. For light polarised across c, the ε₂ of the transitions between bands is already over 1 at 0.3 eV, the lowest energy that is looked at, so no onset is given. But it falls under 1 higher up. Counting only energies below 5 eV, it stays there longest from 0.32 eV, and that stretch ends at 0.69 eV. A clear window, in which it stays under 1 just above the plasmon, is looked for only where the plasmon lies under 5 eV.", "At 633 nm, by axis, ε is −2.9 + 11i across c and 5.9 + 7.4i along c. Depending on the polarisation, it reflects 50% across c and 31% along c, a contrast of 19 points.", "Between 0.5 and 5 eV, a small sphere of it in water absorbs with its most prominent peak at 2.17 eV, where its cross-section for each volume is 21 μm² per μm³ and ε is 0.14 + 7.1i for the polarisation that absorbs most. By 5 eV that cross-section has risen further, to 46. The sphere's plasmon needs ε₁ near −3.5 and a small ε₂.", "From 5.80 eV to 6.35 eV, ε₁ is negative for one polarisation and positive for another, and that is the widest of several such stretches. But to count as hyperbolic it has to be larger in size than ε₂ in both, and no such range is 0.05 eV wide. Within that stretch it comes nearest at 6.04 eV, where ε is −1.2 + 7.5i across c and 1.1 + 7.2i along c.", "The remaining notes are on the crystal's structure and ground state.", "The crystal lies 85 meV per atom above another structure of this formula, one from Alexandria in space group R-3m."]}, "run_times": {"this_property": ["r²SCAN single point with independent-particle optics (4 atoms, 722 k-points, 361-point k-mesh for the optics, 54 bands, k·p interpolation between the k-points): 38 s on 4 vCPUs (Intel Xeon)."]}}